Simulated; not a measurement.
{"material": "amorphous SiO₂/largely crystalline HfO₂ with an oxide layer of 75% Ba and 25% Tb", "family": "dipole layers between amorphous silica and largely crystalline hafnia", "design": {"dopant": "Tb", "codopant": "Ba", "share": 75}, "added_cations_1e14_per_cm2": {"Ba": 5.44, "Tb": 1.81}, "method": "Learned potentials made this structure. NEP89 quenched the two films, and PET-MAD relaxed them, and then, with every mass set to 25 u, melted the middle of the stack at 5000 K, held it at 3200 K for 4.5 ps, cooled it to 1400 K in 9 ps and then to 100 K, and relaxed it. r²SCAN in our DFT code at 500 eV (PAW, Γ point, dipole correction) then relaxed it for up to 12 steps, towards 0.12 eV/Å. Atoms tagged 0 stayed where the potentials put them, and those tagged 2 moved as one body. The undoped stacks' and crystalline oxides' values were calculated beforehand in our DFT code, with the same PAW files. A threshold shift is the vacuum step of a blank, which is the same stack with a layer of HfO₂, less this stack's. The learned potential is poor for open 4f shells, so it melted Y in place of Tb, and only the DFT relaxation tells the two apart. There Tb is trivalent, with its 4f electrons held in the core, so their levels are left out of the gap.", "check_against_measurements": "This method missed its check: for six elements, differences between mean shifts were 0.32 V off, where 0.25 was allowed and predicting no change gives 0.44. That supports a large change's direction, and not its size. The other quantities are unchecked. No measured shift was compared for Ba. No measured shift was compared for Tb.", "limits": "There is no silicon channel, gate metal or fixed charge, and the layer was put at the interface by hand. The potentials have no explicit long-range electrostatics. PET-MAD's energies favour large dipoles more than r²SCAN's do, so it probably exaggerates differences between layers. The slab's free faces can set its gap. The melt's height is fixed by an assumed volume for each oxide, which the added thickness mostly repeats.", "note": "This is one small glass. Its step scatters from glass to glass by 0.6 to 1.2 V, depending on the layer, so only the mean of many is a prediction. A state's shares are as our DFT code divides it among the atoms, and another division would give other shares.", "caution": "Some of these results are doubtful; see the notes after them.", "zero_of_the_shifts": "The blank only adds HfO₂ to HfO₂, which should shift nothing, yet its vacuum step lies 0.26 ± 0.05 V from that of the stack with no layer, for an unknown cause. So the zero of these shifts is unsure by about that much, and those from the blank were mostly more negative than the measured ones.", "threshold_shift_of_all_cells_V": {"mean": -1.059, "standard_error": 0.084, "cells": 127, "mean_from_the_stack_with_no_layer": -0.798}, "r2SCAN": {"vacuum_step_hafnia_less_silica_eV": -0.27, "slab_gap_eV": 4.059, "highest_filled_state_shares": {"O": 0.95, "Si": 0.0, "Hf": 0.05, "Ba": 0.0, "Tb": 0.0}, "lowest_empty_state_shares": {"O": 0.58, "Si": 0.06, "Hf": 0.06, "Ba": 0.29, "Tb": 0.02}, "threshold_shift_V": -1.356, "largest_force_left_eV_per_angstrom": 0.877, "dopants": {"Ba": {"effective_coordination_number": 4.91, "oxygen_bond_angstrom": 2.693, "share_of_its_oxygens_on_Si": 0.77, "share_of_its_oxygens_on_Hf": 0.31}, "Tb": {"effective_coordination_number": 6.42, "oxygen_bond_angstrom": 2.318, "share_of_its_oxygens_on_Si": 0.17, "share_of_its_oxygens_on_Hf": 0.92}}, "Si_O_Si_bridges": 44, "oxygens_on_one_Si": 9, "O_O_bonds": 0}, "structure_from_the_learned_potentials": {"cell_angstrom": [10.5, 10.5, 30.0], "elements": "O Si O O O O O O O O O O O Si Si Si O O Si Si O O O O Si Si O Si Si O Si O Si O O O O Si O Si Si O O O Si O O O O O Si O O O O O O O Si O Si O Si O O Si Si Si Si O O O O Hf O O O Hf O O O Hf O O Hf O O Hf Hf O O Hf O O O O Hf O O O O Hf Hf O Hf O Hf Hf O Hf O O O Hf O O Hf O O Hf O O O Hf Hf O Hf O O O O Hf Hf O O Hf O O O O O Hf O O O O Ba O Ba O Tb O O O Ba O Ba Ba O Ba Tb", "tags": "10011000111011110011001000001110011011000111110101101001111000011100110012112122211122112221111112212122222121121222112122112111221221122111222111111111111111111", "positions_angstrom": [[7.917, 2.056, 12.537], [8.002, 7.991, 6.232], [7.133, 3.147, 7.603], [8.469, 6.515, 9.994], [5.742, 2.936, 12.246], [8.863, 3.274, 5.695], [6.727, 7.056, 5.845], [1.797, 2.548, 8.682], [2.413, 4.004, 10.806], [2.978, 6.53, 11.033], [3.339, 9.601, 10.735], [3.029, 1.208, 6.768], [10.02, 10.043, 12.26], [7.166, 2.891, 11.346], [0.885, 4.1, 11.486], [1.522, 7.105, 11.568], [7.755, 9.486, 5.57], [6.931, 1.698, 5.346], [7.737, 5.833, 11.269], [8.953, 9.65, 13.459], [6.109, 5.636, 7.978], [7.339, 0.576, 7.706], [0.015, 3.118, 10.515], [2.779, 5.827, 8.584], [5.842, 5.8, 6.391], [6.678, 1.872, 8.473], [9.803, 2.257, 8.151], [6.895, 0.259, 6.148], [4.471, 9.009, 9.801], [0.075, 9.263, 16.912], [9.633, 8.266, 16.042], [10.271, 7.116, 8.363], [10.006, 3.238, 6.832], [7.633, 9.091, 12.681], [8.926, 9.823, 18.969], [5.298, 10.439, 6.15], [6.222, 6.324, 10.898], [6.051, 9.332, 12.339], [10.113, 4.796, 7.278], [2.876, 5.554, 6.984], [8.895, 7.682, 9.022], [0.558, 5.732, 11.3], [7.786, 4.243, 10.833], [5.121, 8.404, 13.242], [10.408, 9.638, 10.734], [0.832, 3.644, 12.985], [8.03, 8.326, 7.817], [4.646, 4.777, 9.88], [1.516, 6.285, 6.399], [5.858, 9.342, 10.687], [6.454, 1.781, 13.34], [4.183, 9.732, 8.316], [6.917, 1.944, 10.049], [0.881, 2.665, 6.183], [4.234, 6.1, 6.26], [9.175, 9.055, 9.883], [10.47, 6.848, 16.194], [1.73, 7.309, 13.121], [3.119, 5.253, 10.038], [3.01, 3.944, 6.79], [10.464, 6.344, 6.939], [6.355, 4.455, 5.576], [4.367, 0.51, 7.354], [0.934, 8.374, 10.775], [0.47, 0.535, 9.985], [5.532, 6.111, 9.433], [2.219, 2.569, 7.102], [7.271, 3.165, 5.99], [0.354, 2.045, 9.363], [4.735, 7.492, 9.225], [9.401, 7.14, 5.933], [5.075, 1.674, 8.256], [5.98, 9.869, 18.804], [9.176, 10.138, 24.226], [4.066, 2.07, 21.028], [2.109, 9.369, 18.986], [5.675, 8.674, 22.833], [9.515, 6.048, 20.614], [2.176, 0.897, 22.646], [2.176, 3.423, 22.834], [7.426, 0.932, 24.602], [7.392, 8.593, 19.565], [0.326, 2.006, 20.98], [0.66, 4.833, 20.629], [7.425, 7.556, 23.122], [3.924, 6.182, 24.594], [2.554, 4.247, 18.318], [3.995, 3.267, 19.405], [2.176, 10.14, 24.227], [3.927, 8.99, 24.654], [9.174, 0.892, 22.643], [5.708, 0.689, 20.463], [7.375, 10.001, 20.992], [9.744, 8.516, 14.39], [8.56, 0.245, 14.538], [0.325, 10.049, 20.567], [7.382, 3.175, 18.884], [3.926, 0.932, 24.597], [2.176, 8.673, 22.835], [4.02, 10.056, 20.44], [5.676, 6.149, 22.641], [2.195, 6.21, 20.352], [3.925, 2.307, 23.127], [9.175, 3.418, 22.838], [5.676, 4.891, 24.223], [7.422, 3.742, 24.652], [3.924, 7.558, 23.124], [1.82, 5.739, 17.205], [7.424, 8.99, 24.649], [4.077, 8.649, 18.75], [5.6, 2.013, 18.814], [0.427, 3.739, 24.652], [7.397, 7.036, 21.036], [5.676, 10.141, 24.226], [9.177, 8.669, 22.834], [0.423, 6.18, 24.602], [9.135, 0.767, 20.477], [3.873, 7.381, 20.994], [9.179, 6.142, 22.641], [2.171, 0.46, 20.494], [2.17, 6.146, 22.644], [3.926, 3.741, 24.652], [8.752, 4.634, 19.437], [0.188, 8.718, 18.993], [0.425, 7.552, 23.128], [3.17, 6.802, 18.546], [5.443, 6.087, 20.536], [4.138, 9.1, 16.859], [0.426, 8.989, 24.654], [7.425, 6.183, 24.594], [5.859, 4.46, 19.444], [2.175, 4.89, 24.225], [7.424, 2.305, 23.128], [0.495, 7.459, 21.006], [3.704, 4.833, 20.673], [0.426, 2.304, 23.126], [5.675, 3.424, 22.832], [9.105, 1.992, 18.773], [7.696, 3.94, 17.071], [7.418, 2.11, 20.87], [5.678, 0.898, 22.645], [9.176, 4.889, 24.226], [0.423, 0.93, 24.598], [8.958, 7.323, 19.082], [0.745, 6.636, 18.721], [8.133, 7.932, 16.513], [6.344, 10.083, 16.192], [6.418, 2.062, 14.87], [2.304, 8.77, 15.228], [2.778, 6.197, 15.566], [0.522, 3.242, 19.107], [5.718, 0.417, 12.814], [8.123, 6.018, 12.766], [2.332, 1.865, 19.12], [3.749, 1.493, 10.902], [5.794, 7.364, 19.03], [10.295, 5.754, 13.961], [4.368, 6.1, 13.513], [0.164, 4.371, 17.026], [9.09, 2.462, 15.489], [8.897, 5.743, 17.456]]}, "structure_after_r2SCAN": {"cell_angstrom": [10.5, 10.5, 30.0], "elements": "O Si O O O O O O O O O O O Si Si Si O O Si Si O O O O Si Si O Si Si O Si O Si O O O O Si O Si Si O O O Si O O O O O Si O O O O O O O Si O Si O Si O O Si Si Si Si O O O O Hf O O O Hf O O O Hf O O Hf O O Hf Hf O O Hf O O O O Hf O O O O Hf Hf O Hf O Hf Hf O Hf O O O Hf O O Hf O O Hf O O O Hf Hf O Hf O O O O Hf Hf O O Hf O O O O O Hf O O O O Ba O Ba O Tb O O O Ba O Ba Ba O Ba Tb", "tags": "10011000111011110011001000001110011011000111110101101001111000011100110012112122211122112221111112212122222121121222112122112111221221122111222111111111111111111", "positions_angstrom": [[8.112, 2.193, 12.433], [8.002, 7.991, 6.232], [7.133, 3.147, 7.603], [8.544, 6.514, 10.01], [5.841, 2.842, 12.346], [8.863, 3.274, 5.695], [6.727, 7.056, 5.845], [1.797, 2.548, 8.682], [2.438, 4.019, 10.753], [2.887, 6.558, 11.061], [3.214, 9.631, 10.708], [3.029, 1.208, 6.768], [9.887, 10.193, 12.142], [7.139, 2.931, 11.363], [0.942, 4.082, 11.475], [1.399, 7.061, 11.582], [7.755, 9.486, 5.57], [6.931, 1.698, 5.346], [7.73, 5.863, 11.251], [8.745, 9.766, 13.226], [6.109, 5.636, 7.978], [7.339, 0.576, 7.706], [0.055, 3.074, 10.548], [2.779, 5.827, 8.584], [5.842, 5.8, 6.391], [6.678, 1.872, 8.473], [9.803, 2.257, 8.151], [6.895, 0.259, 6.148], [4.359, 9.02, 9.802], [-0.485, 9.659, 16.846], [9.298, 8.566, 15.902], [10.271, 7.116, 8.363], [10.006, 3.238, 6.832], [7.559, 8.972, 12.493], [8.376, 10.334, 18.893], [5.298, 10.439, 6.15], [6.276, 6.493, 10.846], [5.96, 9.314, 12.32], [10.113, 4.796, 7.278], [2.876, 5.554, 6.984], [8.895, 7.682, 9.022], [0.497, 5.678, 11.285], [7.64, 4.304, 10.755], [5.023, 8.452, 13.293], [10.368, 9.671, 10.676], [1.029, 3.673, 12.981], [8.03, 8.326, 7.817], [4.669, 4.867, 9.945], [1.516, 6.285, 6.399], [5.719, 9.383, 10.689], [6.862, 1.589, 13.447], [4.183, 9.732, 8.316], [6.887, 1.964, 10.049], [0.881, 2.665, 6.183], [4.234, 6.1, 6.26], [9.143, 9.077, 9.837], [10.23, 7.227, 16.069], [1.556, 7.241, 13.148], [3.128, 5.303, 10.054], [3.01, 3.944, 6.79], [10.464, 6.344, 6.939], [6.355, 4.455, 5.576], [4.367, 0.51, 7.354], [0.836, 8.376, 10.846], [0.465, 0.51, 9.907], [5.54, 6.175, 9.433], [2.219, 2.569, 7.102], [7.271, 3.165, 5.99], [0.368, 2.038, 9.356], [4.656, 7.504, 9.224], [9.401, 7.14, 5.933], [5.075, 1.674, 8.256], [5.412, 10.393, 18.727], [8.615, 10.68, 24.184], [3.506, 2.589, 21.002], [1.515, 9.938, 18.926], [5.114, 9.216, 22.79], [8.941, 6.604, 20.556], [1.615, 1.439, 22.604], [1.615, 3.964, 22.792], [6.865, 1.473, 24.56], [6.813, 9.122, 19.511], [-0.224, 2.492, 20.948], [0.056, 5.36, 20.749], [6.864, 8.098, 23.08], [3.363, 6.724, 24.551], [1.921, 4.871, 18.581], [3.45, 3.794, 19.452], [1.615, 10.681, 24.185], [3.366, 9.532, 24.611], [8.613, 1.434, 22.601], [5.139, 1.206, 20.424], [6.818, 10.526, 20.936], [9.572, 8.88, 14.303], [8.075, 0.398, 14.153], [-0.26, 10.548, 20.533], [6.8, 3.714, 18.913], [3.365, 1.474, 24.555], [1.615, 9.214, 22.793], [3.445, 10.598, 20.388], [5.115, 6.69, 22.599], [1.628, 6.641, 20.338], [3.364, 2.849, 23.084], [8.614, 3.959, 22.795], [5.115, 5.433, 24.18], [6.862, 4.284, 24.61], [3.363, 8.1, 23.082], [1.342, 6.207, 17.214], [6.864, 9.532, 24.607], [3.486, 9.205, 18.718], [5.03, 2.559, 18.824], [-0.134, 4.281, 24.61], [6.839, 7.584, 20.977], [5.116, 10.682, 24.184], [8.616, 9.211, 22.792], [-0.138, 6.722, 24.56], [8.574, 1.262, 20.458], [3.297, 7.906, 20.925], [8.618, 6.683, 22.599], [1.581, 0.993, 20.449], [1.609, 6.688, 22.601], [3.365, 4.283, 24.61], [8.23, 5.128, 19.417], [-0.374, 9.194, 18.981], [-0.136, 8.094, 23.085], [2.491, 7.399, 18.501], [4.887, 6.643, 20.517], [3.562, 9.53, 16.786], [-0.135, 9.53, 24.612], [6.864, 6.725, 24.552], [5.302, 5.022, 19.407], [1.614, 5.432, 24.183], [6.864, 2.846, 23.086], [-0.059, 8.0, 20.918], [3.208, 5.359, 20.731], [-0.135, 2.846, 23.084], [5.114, 3.966, 22.79], [8.549, 2.487, 18.76], [7.214, 4.335, 17.076], [6.862, 2.638, 20.833], [5.117, 1.44, 22.603], [8.615, 5.431, 24.184], [-0.138, 1.471, 24.556], [8.349, 7.839, 18.971], [0.047, 6.974, 18.7], [7.788, 8.139, 16.224], [5.812, 10.081, 15.969], [6.476, 2.079, 14.913], [1.906, 8.988, 15.022], [2.468, 6.439, 15.641], [-0.05, 3.818, 19.186], [5.809, 0.397, 12.841], [8.155, 5.997, 12.745], [1.777, 2.406, 19.088], [3.929, 1.547, 11.018], [5.193, 7.899, 18.973], [10.198, 5.546, 14.065], [4.086, 6.147, 13.668], [-0.302, 4.726, 16.942], [8.706, 2.343, 16.194], [8.467, 6.137, 17.371]]}, "notes_on_the_results": {"known_limit": "Where our DFT code holds a lanthanide's 4f shell in the core, it uses pslibrary's PAW files with an added f projector. That projector was set by agreement with VASP, so a repeat in VASP isn't wholly independent. "}, "run_times": ["melt and quench of 2 cells with the learned potential PET-MAD, 64 runs (161 atoms): 2,252 to 5,806 s each on 4 vCPUs (AMD EPYC, Intel Xeon).", "r²SCAN relaxation in our DFT code, 127 runs (161 atoms): 147 to 1,047 s each on 16 vCPUs (AMD EPYC, Intel Xeon).", "HSE06 single point in our DFT code, 4 runs (161 atoms): 501 to 868 s each on 16 vCPUs (AMD EPYC, Intel Xeon)."]}